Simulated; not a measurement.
{"formula": "Ag2HgGeTe3Se", "space_group": "Cm", "property": "surface energy and band edges", "of": {"face": "(0 0 1)", "terminations": ["half a plane of Ag, with 2 Te at 1.66 Å beneath it as cut", "half a plane of Ag, with Te at 1.27 Å beneath it as cut"]}, "method": {"name": "r²SCAN+rVV10 on a slab", "program": "dft"}, "notes": ["The cut leaves half of one plane on each side, and a face that ends in a whole plane can have very different values.", "The cut breaks 7.7 Ag–Te (2.72 to 2.81 Å) and 2.6 Ag–Se (2.59 Å) bonds per nm², for the two new faces together.", "The slab's two sides differ, so its energy and stress are their means, and any pair of numbers is in the order of the terminations.", "The slab is bare and stoichiometric. A learned potential (PET-OMat) chose its cut.", "The values leave out spin–orbit coupling.", "The remaining notes are on the crystal's structure and ground state.", "The ground state's two gaps alone don't show whether spin–orbit coupling has inverted the bands.", "r²SCAN+rVV10 puts Cu's and Ag's filled d levels too high, so such a compound's gap is typically 0.6 to 1.1 eV too narrow, and can close.", "With spin–orbit coupling a gap in r²SCAN+rVV10 is usually too narrow, unless the bands are inverted, so it needn't be nearer the real one than the gap without."], "caution": "Some of these results are doubtful; see the notes after them.", "structure": {"cell": {"a": 8.814, "b": 8.83, "c": 7.515, "beta": 125.11}, "sites": [["Ag", "4b", 0, 0.2282, 0], ["Hg", "2a", 0.5667, 0, 0.4969], ["Ge", "2a", 0.0344, 0, 0.4705], ["Te", "2a", 0.6693, 0, 0.2061], ["Te", "4b", 0.1261, 0.2315, 0.7309], ["Se", "2a", 0.1574, 0, 0.2616]], "relaxed_in": "r²SCAN+rVV10", "starting_structure": "a calculated one from the Open Quantum Materials Database", "slab": {"atoms": 32, "thickness_A": 24.6, "surface_cell": {"a": 6.24, "b": 6.24, "gamma": 90.1}}}, "values": {"mean_surface_energy_J_per_m2": null, "ionisation_energy_eV": null, "electron_affinity_eV": null}, "ground_state": {"method": "r²SCAN+rVV10", "program": "dft", "energy_above_hull_meV_per_atom": 27, "magnetic_order": "none"}, "notes_on_the_results": {"notes": ["As cut, the slab seems to have an electric field inside, from a polar cut or from charge that passes between its sides, and it wasn't relaxed. Another termination of this face needn't have one. Such a field tilts a slab's levels, and makes its energy depend on its thickness. So its figures are unreliable, and none is given as a value.", "The remaining notes are on the crystal's structure and ground state.", "The crystal's relaxation moved far from the starting structure."], "on_the_method": {"known_error": "None applies, since it gives no value."}}, "run_times": {"this_property": ["The learned potential PET-OMat, first guess at the structure, which DFT may not use (8 atoms): 6 s on 4 vCPUs (AMD EPYC).", "The learned potential PET-OMat, screening and relaxations of candidate slabs, 4 runs (at most 128 atoms): from 53 s (1 face) to 2.9 min (13 faces) on 16 vCPUs, summing to 5.6 min.", "r²SCAN+rVV10 single point, 27 runs: from 34 s (16 atoms, 84 k-points) to 6.4 min (64 atoms, 40 k-points, cell with vacuum) on 16 vCPUs (AMD EPYC), summing to 55 min.", "r²SCAN+rVV10 single point, 2 runs (8 atoms): 26 s (128 k-points) and 33 s (150 k-points) on 4 vCPUs (AMD EPYC).", "r²SCAN+rVV10 relaxation in a fixed cell, 8 runs (cell with vacuum): from 63 s (24 atoms, 9 k-points, 8 steps) to 4.3 min (64 atoms, 8 k-points, 10 steps) on 16 vCPUs (AMD EPYC), summing to 19 min.", "r²SCAN+rVV10 single point with band energies, 4 runs (cell with vacuum): from 1.9 min (40 atoms, 16 k-points, bands at 20 k-points) to 4.5 min (64 atoms, 15 k-points, bands at 17 k-points) on 16 vCPUs (AMD EPYC), summing to 15 min.", "r²SCAN+rVV10 single point with band energies (8 atoms, 75 k-points, bands at 1 k-point): 15 s on 4 vCPUs (AMD EPYC).", "HSE06 single point with band energies, 2 runs (8 atoms, 75 k-points): 52 s (bands at 2 k-points) and 63 s (bands at 5 k-points) on 16 vCPUs (AMD EPYC).", "HSE06 single point (8 atoms, 75 k-points): 1.9 min on 16 vCPUs (AMD EPYC).", "HSE06 single point (48 atoms, 6 k-points, cell with vacuum): 48 min on 32 vCPUs (AMD EPYC).", "Together these used 52 vCPU-hours.", "These runs were for 6 cuts of its faces together."]}}